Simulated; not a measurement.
{"material": "amorphous Mg₀.₆Zr₀.₄O₁.₄ on Ge₇Sn", "family": "amorphous insulators on silicon, germanium and other cubic channels", "design": {"channel": "Ge7Sn", "host": "Mg", "guest": "Zr", "share": 0.4, "nitrogen": 0}, "what": "one periodic stack of amorphous Mg₀.₆Zr₀.₄O₁.₄ and Ge₇Sn(001), with two interfaces", "formula": "Mg36Sn12Zr24Ge76O100", "method": "A stack is periodic, with two abrupt interfaces on Ge₇Sn(001), and has no native oxide, interlayer, hydrogen or fixed charge. The insulator has just enough extra anions to take the electrons of the faces' cut bonds. The channel is an unstrained, ordered cell of eight atoms, and not a random alloy. The insulator was melted and quenched between the faces by the learned potential PET-MAD, with every mass set to 25 u, under restraints that keep the channel whole, its back bonds free of anions, the anions apart and the film unpolarised. Then r²SCAN relaxed it for up to about eight steps at one k-point, with the channel's inner planes held, and lined up the two sides by the potentials at their atoms. The insulator's edges are medians over 6 cells of the glass alone, which PET-MAD quenched and r²SCAN relaxed. They are from PBE0 with 1/ε∞ of exact exchange, in one snapshot of PET-MAD's zero-point and 300 K vibrations. The channel's edges are HSE06's at r²SCAN's lattice, with the valence edge raised as spin–orbit coupling raises r²SCAN's. The code is our DFT code, but for the channel's lattice and spin–orbit shift and the glass's ε∞, which are VASP's.", "check_against_measurements": {"summary": "This method failed its check, against internal photoemission from one group on 12 channels and photoemission from seven groups on silicon. Between channels, a change in the insulator's conduction edge over the channel's valence edge was 0.68 eV off (root mean square), where 0.5 was allowed and predicting no change gives 0.70. A change of insulator was 0.69 eV off for electrons, against 0.64, and 0.87 for holes, against 0.92. Without silica, both were about twice as far off as predicting no change. Against internal photoemission, the conduction edges of insulators other than silica lay 0.5 eV too low on silicon, on average, and 0.5 eV too high on germanium. Barriers for holes were 0.7 eV too high on average, and Al₂O₃'s and HfO₂'s on silicon 0.9 to 2.3 eV too high. Nine of the alloy channels weren't compared, SiGe among them. The channel's gap, which the barrier for electrons subtracts, is unchecked, as are the density, the permittivity and the bonds.", "properties": {}}, "caveats": ["The potential feels no long-range field, and it sets where the ions near the interface end up, and so the interface's dipole. Melting eight pairs again in r²SCAN moved their mean barriers by up to 0.7 eV, and the standard errors leave that out.", "A stack has a gap if r²SCAN gives it over 0.3 eV at its one k-point. The others are averaged in, and the mean is unsound if they are the majority.", "By our own rule, a cell is partly crystallised if its cations' strongest Bragg peak is over half a perfect crystal's. Glassy ones have 0.15 to 0.4 of it, and some lie between.", "The hybrid's gaps of these glasses can miss those of real films by about 2 eV either way. Silica's is 9.9 eV against a measured 8.9 (Afanas'ev and Stesmans, 2000)."], "caution": "Some of these results are doubtful; see the notes after them.", "this_stack": {"electron_barrier_ev": 2.469, "hole_barrier_ev": 3.531, "r2scan_gap_at_one_k_point_ev": 0.613}, "mean_of_all_stacks": {"electron_barrier_ev": 2.922, "hole_barrier_ev": 3.078, "percent_with_a_gap": 100.0}, "partly_crystallised": false, "strongest_bragg_peak_of_the_cations": 0.206, "mean_atom_of_the_channel_faces": {"bonds_to_insulator_anions": 2.125, "bonds_to_insulator_cations": 0.125, "bonds_along_the_face": 0.0, "share_with_under_four_bonds": 0.0}, "largest_force_left_ev_angstrom": 0.069, "quench_ps": 14.4, "structure_from_learned_potential": {"lattice_angstrom": [[11.592, 0.0, 0.0], [0.0, 11.592, 0.0], [0.0, 0.0, 32.465]], "sites_fractional": [["Ge", 0.0183, 0.014, 0.4505], ["Ge", 0.2222, 0.2126, 0.4706], ["Ge", 0.0441, 0.513, 0.4476], ["Ge", 0.2369, 0.742, 0.4493], ["Ge", 0.5381, 0.0409, 0.4531], ["Ge", 0.7399, 0.2411, 0.4402], ["Ge", 0.5436, 0.505, 0.4477], ["Ge", 0.7207, 0.7499, 0.4504], ["Ge", 0.1447, 0.3603, 0.4049], ["Sn", 0.3692, 0.1398, 0.4103], ["Ge", 0.1289, 0.8792, 0.4048], ["Sn", 0.3815, 0.6179, 0.4063], ["Ge", 0.6365, 0.3791, 0.397], ["Sn", 0.8831, 0.1181, 0.3992], ["Ge", 0.6208, 0.8882, 0.4039], ["Sn", 0.8806, 0.6305, 0.4093], ["Ge", 0.009, 0.2599, 0.3573], ["Ge", 0.2514, 0.0012, 0.3598], ["Ge", 0.0039, 0.758, 0.3593], ["Ge", 0.2477, 0.4953, 0.3581], ["Ge", 0.5009, 0.2577, 0.3581], ["Ge", 0.7461, 0.9943, 0.356], ["Ge", 0.5027, 0.7558, 0.3592], ["Ge", 0.7579, 0.5059, 0.3567], ["Ge", 0.125, 0.125, 0.3139], ["Ge", 0.375, 0.375, 0.3139], ["Ge", 0.125, 0.625, 0.3139], ["Ge", 0.375, 0.875, 0.3139], ["Ge", 0.625, 0.125, 0.3139], ["Ge", 0.875, 0.375, 0.3139], ["Ge", 0.625, 0.625, 0.3139], ["Ge", 0.875, 0.875, 0.3139], ["Ge", 0.0041, 0.9959, 0.2708], ["Ge", 0.2459, 0.2541, 0.2708], ["Ge", 0.0041, 0.4959, 0.2708], ["Ge", 0.2459, 0.7541, 0.2708], ["Ge", 0.5041, 0.9959, 0.2708], ["Ge", 0.7459, 0.2541, 0.2708], ["Ge", 0.5041, 0.4959, 0.2708], ["Ge", 0.7459, 0.7541, 0.2708], ["Ge", 0.125, 0.375, 0.2246], ["Sn", 0.375, 0.125, 0.2246], ["Ge", 0.125, 0.875, 0.2246], ["Sn", 0.375, 0.625, 0.2246], ["Ge", 0.625, 0.375, 0.2246], ["Sn", 0.875, 0.125, 0.2246], ["Ge", 0.625, 0.875, 0.2246], ["Sn", 0.875, 0.625, 0.2246], ["Ge", 0.0041, 0.2541, 0.1785], ["Ge", 0.2459, 0.9959, 0.1785], ["Ge", 0.0041, 0.7541, 0.1785], ["Ge", 0.2459, 0.4959, 0.1785], ["Ge", 0.5041, 0.2541, 0.1785], ["Ge", 0.7459, 0.9959, 0.1785], ["Ge", 0.5041, 0.7541, 0.1785], ["Ge", 0.7459, 0.4959, 0.1785], ["Ge", 0.125, 0.125, 0.1354], ["Ge", 0.375, 0.375, 0.1354], ["Ge", 0.125, 0.625, 0.1354], ["Ge", 0.375, 0.875, 0.1354], ["Ge", 0.625, 0.125, 0.1354], ["Ge", 0.875, 0.375, 0.1354], ["Ge", 0.625, 0.625, 0.1354], ["Ge", 0.875, 0.875, 0.1354], ["Ge", 0.0034, 0.9993, 0.0872], ["Ge", 0.2442, 0.255, 0.0911], ["Ge", 0.9957, 0.506, 0.092], ["Ge", 0.2464, 0.7544, 0.0941], ["Ge", 0.5035, 0.9982, 0.0924], ["Ge", 0.7458, 0.2532, 0.089], ["Ge", 0.5079, 0.49, 0.0937], ["Ge", 0.7559, 0.7492, 0.0903], ["Ge", 0.1232, 0.3903, 0.05], ["Sn", 0.368, 0.1168, 0.0447], ["Ge", 0.1383, 0.8698, 0.0448], ["Sn", 0.3805, 0.6242, 0.0519], ["Ge", 0.6217, 0.3814, 0.043], ["Sn", 0.8585, 0.1173, 0.0371], ["Ge", 0.6332, 0.8769, 0.0496], ["Sn", 0.8804, 0.6279, 0.0362], ["Ge", 0.9888, 0.2858, 0.0058], ["Ge", 0.2961, 0.9459, 0.9969], ["Ge", 0.0515, 0.7318, 0.9938], ["Ge", 0.2454, 0.5112, 0.0044], ["Ge", 0.525, 0.2232, 0.0018], ["Ge", 0.7436, 0.9578, 0.9901], ["Ge", 0.5139, 0.7517, 0.0083], ["Ge", 0.703, 0.535, 0.994], ["Mg", 0.5126, 0.6919, 0.6067], ["O", 0.6864, 0.2152, 0.8059], ["Mg", 0.2448, 0.5921, 0.641], ["O", 0.2231, 0.4226, 0.8199], ["O", 0.414, 0.2261, 0.8306], ["Mg", 0.7381, 0.7783, 0.9207], ["Zr", 0.1761, 0.5158, 0.5326], ["O", 0.0132, 0.2902, 0.5667], ["O", 0.5482, 0.4281, 0.4935], ["Mg", 0.0598, 0.4633, 0.7023], ["Zr", 0.4026, 0.0497, 0.8231], ["Mg", 0.0478, 0.3799, 0.8129], ["Mg", 0.375, 0.3434, 0.9272], ["O", 0.3474, 0.7691, 0.8943], ["Mg", 0.8643, 0.9077, 0.8301], ["O", 0.3918, 0.5152, 0.7438], ["O", 0.9233, 0.5662, 0.7025], ["O", 0.6146, 0.662, 0.9764], ["Zr", 0.2072, 0.8565, 0.7912], ["O", 0.157, 0.6133, 0.4663], ["Mg", 0.4601, 0.1177, 0.7321], ["O", 0.3913, 0.5865, 0.8361], ["O", 0.9002, 0.0747, 0.8285], ["O", 0.7864, 0.8824, 0.6503], ["O", 0.4672, 0.8033, 0.5497], ["O", 0.0137, 0.472, 0.4993], ["Mg", 0.2992, 0.7225, 0.5552], ["O", 0.5419, 0.8525, 0.6238], ["O", 0.3403, 0.5617, 0.5336], ["Mg", 0.4737, 0.4678, 0.5454], ["Zr", 0.0643, 0.0567, 0.8433], ["Zr", 0.6199, 0.9202, 0.6702], ["O", 0.264, 0.1072, 0.5151], ["Zr", 0.4993, 0.8525, 0.7591], ["Zr", 0.1913, 0.2141, 0.7551], ["O", 0.0905, 0.3528, 0.7481], ["Zr", 0.6878, 0.2415, 0.6707], ["O", 0.2832, 0.8238, 0.4926], ["O", 0.6358, 0.1538, 0.4682], ["Zr", 0.5836, 0.3102, 0.8468], ["Mg", 0.2215, 0.5862, 0.836], ["O", 0.0368, 0.0584, 0.9043], ["Mg", 0.8334, 0.2288, 0.8375], ["O", 0.0651, 0.1252, 0.7333], ["O", 0.6691, 0.9441, 0.9397], ["Zr", 0.071, 0.2256, 0.9238], ["O", 0.5304, 0.0224, 0.7809], ["O", 0.0877, 0.1851, 0.9827], ["Zr", 0.7725, 0.7511, 0.7629], ["O", 0.7917, 0.3133, 0.4831], ["Mg", 0.9623, 0.9135, 0.9293], ["Mg", 0.2099, 0.7092, 0.9239], ["Zr", 0.8605, 0.876, 0.538], ["O", 0.3491, 0.2557, 0.7278], ["Mg", 0.7263, 0.5145, 0.5961], ["O", 0.5038, 0.2642, 0.6535], ["O", 0.6106, 0.6897, 0.8869], ["O", 0.9634, 0.3585, 0.9553], ["O", 0.8417, 0.0795, 0.7344], ["Zr", 0.8387, 0.0274, 0.6208], ["O", 0.8983, 0.5312, 0.6117], ["O", 0.1318, 0.6745, 0.5481], ["O", 0.0304, 0.7507, 0.6382], ["O", 0.0793, 0.1446, 0.4729], ["O", 0.3436, 0.7978, 0.7392], ["O", 0.7335, 0.3936, 0.6418], ["Mg", 0.2617, 0.2832, 0.8486], ["Mg", 0.6663, 0.3214, 0.7576], ["Mg", 0.7039, 0.0697, 0.7728], ["O", 0.6127, 0.6408, 0.4657], ["Zr", 0.4272, 0.3886, 0.6975], ["Zr", 0.9707, 0.9765, 0.7192], ["O", 0.9524, 0.2847, 0.8802], ["O", 0.1669, 0.6264, 0.9781], ["O", 0.5555, 0.4119, 0.7959], ["O", 0.7071, 0.6277, 0.6498], ["O", 0.4706, 0.2197, 0.9491], ["Mg", 0.1608, 0.2186, 0.551], ["O", 0.9525, 0.9294, 0.4888], ["O", 0.8634, 0.6904, 0.8131], ["O", 0.8493, 0.858, 0.9711], ["O", 0.2684, 0.2392, 0.5977], ["Mg", 0.2838, 0.936, 0.7094], ["O", 0.6644, 0.075, 0.6457], ["O", 0.1923, 0.6898, 0.7898], ["Mg", 0.5737, 0.9394, 0.5641], ["O", 0.3982, 0.8612, 0.815], ["O", 0.1269, 0.6599, 0.8757], ["Zr", 0.4346, 0.2053, 0.5996], ["O", 0.8743, 0.8363, 0.8842], ["O", 0.2126, 0.3289, 0.5069], ["Zr", 0.8673, 0.4374, 0.9039], ["Mg", 0.0263, 0.7035, 0.6997], ["Zr", 0.7634, 0.5098, 0.6915], ["O", 0.8796, 0.7408, 0.5721], ["O", 0.6349, 0.1236, 0.9852], ["O", 0.5863, 0.5839, 0.5683], ["O", 0.4659, 0.9678, 0.7018], ["O", 0.6391, 0.8136, 0.7207], ["O", 0.0469, 0.8965, 0.8186], ["Mg", 0.5833, 0.6995, 0.5232], ["Mg", 0.912, 0.3532, 0.5217], ["O", 0.5913, 0.4401, 0.71], ["Mg", 0.6122, 0.5231, 0.9014], ["Mg", 0.3669, 0.8828, 0.6186], ["O", 0.9067, 0.8083, 0.7278], ["Zr", 0.4699, 0.7245, 0.8526], ["O", 0.2254, 0.2738, 0.9051], ["Mg", 0.8386, 0.7249, 0.6321], ["O", 0.4158, 0.8479, 0.9814], ["Mg", 0.9216, 0.247, 0.7426], ["O", 0.3004, 0.0492, 0.7647], ["O", 0.436, 0.0345, 0.5826], ["O", 0.7296, 0.428, 0.8621], ["Mg", 0.6614, 0.3251, 0.5244], ["Mg", 0.2754, 0.6392, 0.7388], ["O", 0.2366, 0.9369, 0.6532], ["Mg", 0.5632, 0.5543, 0.7603], ["O", 0.8441, 0.1961, 0.6366], ["O", 0.8716, 0.6112, 0.9143], ["O", 0.346, 0.706, 0.6168], ["O", 0.6114, 0.187, 0.7248], ["O", 0.9704, 0.9698, 0.5802], ["O", 0.722, 0.8011, 0.503], ["O", 0.517, 0.3051, 0.5619], ["O", 0.9917, 0.9938, 0.6586], ["O", 0.6683, 0.1916, 0.8872], ["O", 0.4937, 0.4035, 0.8885], ["O", 0.0679, 0.7927, 0.9441], ["Mg", 0.0156, 0.6334, 0.5893], ["O", 0.7409, 0.9008, 0.7909], ["O", 0.2467, 0.9799, 0.9486], ["Zr", 0.1009, 0.899, 0.6181], ["O", 0.4632, 0.0206, 0.8826], ["O", 0.7346, 0.5691, 0.7557], ["O", 0.7181, 0.4645, 0.9455], ["O", 0.3241, 0.4495, 0.966], ["O", 0.2417, 0.9925, 0.846], ["O", 0.5615, 0.7114, 0.7894], ["O", 0.156, 0.5004, 0.5948], ["O", 0.3208, 0.4424, 0.6556], ["O", 0.5053, 0.9887, 0.503], ["O", 0.0433, 0.3574, 0.6559], ["Mg", 0.3866, 0.4491, 0.8008], ["Mg", 0.1891, 0.3616, 0.6271], ["Zr", 0.9598, 0.6795, 0.8676], ["O", 0.1298, 0.8912, 0.7362], ["Zr", 0.3419, 0.9583, 0.5281], ["Zr", 0.581, 0.0928, 0.9231], ["O", 0.786, 0.3806, 0.5614], ["O", 0.7423, 0.9749, 0.5679], ["O", 0.1643, 0.6032, 0.6959], ["O", 0.8897, 0.3403, 0.7942], ["Mg", 0.3219, 0.9339, 0.8998], ["O", 0.2387, 0.8921, 0.5737], ["Mg", 0.8254, 0.5014, 0.8076], ["O", 0.1394, 0.2022, 0.8166], ["O", 0.7946, 0.3295, 0.7141], ["O", 0.9572, 0.5023, 0.8507], ["Zr", 0.9137, 0.3541, 0.6136]]}, "structure_after_r2scan": {"lattice_angstrom": [[11.592, 0.0, 0.0], [0.0, 11.592, 0.0], [0.0, 0.0, 32.465]], "sites_fractional": [["Ge", 0.0166, 0.9994, 0.4503], ["Ge", 0.2273, 0.1839, 0.4768], ["Ge", 0.045, 0.4972, 0.4463], ["Ge", 0.2321, 0.7271, 0.447], ["Ge", 0.5349, 0.0343, 0.4539], ["Ge", 0.7377, 0.2327, 0.4384], ["Ge", 0.5402, 0.4922, 0.4463], ["Ge", 0.7143, 0.7371, 0.4516], ["Ge", 0.1517, 0.3521, 0.4022], ["Sn", 0.3642, 0.133, 0.4117], ["Ge", 0.1266, 0.8681, 0.4038], ["Sn", 0.3815, 0.6099, 0.4054], ["Ge", 0.6357, 0.3716, 0.3956], ["Sn", 0.8859, 0.112, 0.3996], ["Ge", 0.6225, 0.8825, 0.4048], ["Sn", 0.8797, 0.6218, 0.4103], ["Ge", 0.0081, 0.2586, 0.3567], ["Ge", 0.2477, 0.9964, 0.3595], ["Ge", 0.999, 0.753, 0.3584], ["Ge", 0.2439, 0.4936, 0.3564], ["Ge", 0.496, 0.2529, 0.3579], ["Ge", 0.7452, 0.992, 0.3559], ["Ge", 0.502, 0.7533, 0.3591], ["Ge", 0.7552, 0.5026, 0.3561], ["Ge", 0.125, 0.125, 0.3139], ["Ge", 0.375, 0.375, 0.3139], ["Ge", 0.125, 0.625, 0.3139], ["Ge", 0.375, 0.875, 0.3139], ["Ge", 0.625, 0.125, 0.3139], ["Ge", 0.875, 0.375, 0.3139], ["Ge", 0.625, 0.625, 0.3139], ["Ge", 0.875, 0.875, 0.3139], ["Ge", 0.0041, 0.9959, 0.2708], ["Ge", 0.2459, 0.2541, 0.2708], ["Ge", 0.0041, 0.4959, 0.2708], ["Ge", 0.2459, 0.7541, 0.2708], ["Ge", 0.5041, 0.9959, 0.2708], ["Ge", 0.7459, 0.2541, 0.2708], ["Ge", 0.5041, 0.4959, 0.2708], ["Ge", 0.7459, 0.7541, 0.2708], ["Ge", 0.125, 0.375, 0.2246], ["Sn", 0.375, 0.125, 0.2246], ["Ge", 0.125, 0.875, 0.2246], ["Sn", 0.375, 0.625, 0.2246], ["Ge", 0.625, 0.375, 0.2246], ["Sn", 0.875, 0.125, 0.2246], ["Ge", 0.625, 0.875, 0.2246], ["Sn", 0.875, 0.625, 0.2246], ["Ge", 0.0041, 0.2541, 0.1785], ["Ge", 0.2459, 0.9959, 0.1785], ["Ge", 0.0041, 0.7541, 0.1785], ["Ge", 0.2459, 0.4959, 0.1785], ["Ge", 0.5041, 0.2541, 0.1785], ["Ge", 0.7459, 0.9959, 0.1785], ["Ge", 0.5041, 0.7541, 0.1785], ["Ge", 0.7459, 0.4959, 0.1785], ["Ge", 0.125, 0.125, 0.1354], ["Ge", 0.375, 0.375, 0.1354], ["Ge", 0.125, 0.625, 0.1354], ["Ge", 0.375, 0.875, 0.1354], ["Ge", 0.625, 0.125, 0.1354], ["Ge", 0.875, 0.375, 0.1354], ["Ge", 0.625, 0.625, 0.1354], ["Ge", 0.875, 0.875, 0.1354], ["Ge", 0.0043, 0.999, 0.088], ["Ge", 0.2431, 0.2547, 0.0916], ["Ge", 0.9956, 0.5049, 0.0913], ["Ge", 0.2492, 0.7514, 0.0936], ["Ge", 0.5029, 0.9977, 0.0936], ["Ge", 0.747, 0.2511, 0.0894], ["Ge", 0.5076, 0.4887, 0.0937], ["Ge", 0.755, 0.7491, 0.0908], ["Ge", 0.1203, 0.3843, 0.0493], ["Sn", 0.3677, 0.1162, 0.0458], ["Ge", 0.1398, 0.8714, 0.0456], ["Sn", 0.3775, 0.6159, 0.05], ["Ge", 0.6226, 0.3787, 0.0429], ["Sn", 0.8564, 0.111, 0.0382], ["Ge", 0.6285, 0.8747, 0.0513], ["Sn", 0.8772, 0.6293, 0.0353], ["Ge", 0.9898, 0.2713, 0.0067], ["Ge", 0.2943, 0.949, 0.9974], ["Ge", 0.0507, 0.7345, 0.9967], ["Ge", 0.24, 0.5038, 0.0031], ["Ge", 0.5262, 0.2171, 0.0034], ["Ge", 0.7299, 0.9592, 0.9918], ["Ge", 0.5104, 0.7506, 0.0091], ["Ge", 0.7018, 0.5326, 0.9936], ["Mg", 0.5255, 0.6528, 0.6169], ["O", 0.68, 0.1966, 0.8063], ["Mg", 0.237, 0.5729, 0.6421], ["O", 0.2141, 0.4037, 0.8202], ["O", 0.405, 0.2066, 0.8299], ["Mg", 0.7176, 0.7708, 0.9244], ["Zr", 0.1727, 0.4967, 0.5317], ["O", 0.0043, 0.2726, 0.5668], ["O", 0.5438, 0.4127, 0.4918], ["Mg", 0.0471, 0.4445, 0.7022], ["Zr", 0.3936, 0.0291, 0.8225], ["Mg", 0.0401, 0.3609, 0.8127], ["Mg", 0.3656, 0.3335, 0.9277], ["O", 0.3345, 0.7539, 0.8956], ["Mg", 0.8532, 0.8884, 0.8312], ["O", 0.3823, 0.4932, 0.7443], ["O", 0.9085, 0.5488, 0.6997], ["O", 0.6184, 0.6656, 0.9773], ["Zr", 0.1972, 0.8354, 0.7926], ["O", 0.1551, 0.5987, 0.4655], ["Mg", 0.4536, 0.0937, 0.7318], ["O", 0.38, 0.5681, 0.8379], ["O", 0.8904, 0.0556, 0.8285], ["O", 0.7821, 0.8508, 0.6499], ["O", 0.4559, 0.792, 0.5465], ["O", 0.013, 0.4544, 0.498], ["Mg", 0.3009, 0.6962, 0.5587], ["O", 0.5418, 0.824, 0.6226], ["O", 0.3368, 0.5422, 0.5323], ["Mg", 0.4681, 0.4468, 0.5438], ["Zr", 0.0548, 0.038, 0.8432], ["Zr", 0.617, 0.8891, 0.6704], ["O", 0.2576, 0.0862, 0.5211], ["Zr", 0.4906, 0.8294, 0.7597], ["Zr", 0.1838, 0.1946, 0.7553], ["O", 0.082, 0.333, 0.7475], ["Zr", 0.6803, 0.216, 0.6708], ["O", 0.2733, 0.816, 0.489], ["O", 0.6324, 0.1494, 0.4685], ["Zr", 0.5736, 0.2882, 0.8471], ["Mg", 0.2103, 0.5663, 0.838], ["O", 0.0295, 0.0408, 0.9042], ["Mg", 0.8283, 0.2123, 0.837], ["O", 0.0588, 0.1048, 0.7337], ["O", 0.6494, 0.9321, 0.942], ["Zr", 0.0673, 0.2068, 0.9246], ["O", 0.5238, 0.0, 0.7814], ["O", 0.0889, 0.1716, 0.9834], ["Zr", 0.7659, 0.729, 0.7631], ["O", 0.7887, 0.3062, 0.4813], ["Mg", 0.9498, 0.9002, 0.9294], ["Mg", 0.1993, 0.6904, 0.9255], ["Zr", 0.8578, 0.8595, 0.5379], ["O", 0.3408, 0.233, 0.7271], ["Mg", 0.7135, 0.4849, 0.5937], ["O", 0.4982, 0.2412, 0.6529], ["O", 0.5993, 0.6719, 0.888], ["O", 0.9585, 0.3392, 0.9558], ["O", 0.8351, 0.0613, 0.7344], ["Zr", 0.8355, 0.0016, 0.6226], ["O", 0.8832, 0.5143, 0.6106], ["O", 0.1307, 0.6546, 0.5483], ["O", 0.0341, 0.7252, 0.637], ["O", 0.0798, 0.1282, 0.473], ["O", 0.3352, 0.7744, 0.7401], ["O", 0.7229, 0.3697, 0.6413], ["Mg", 0.2532, 0.2641, 0.8486], ["Mg", 0.6585, 0.3026, 0.758], ["Mg", 0.6974, 0.0506, 0.7732], ["O", 0.6044, 0.6293, 0.4656], ["Zr", 0.418, 0.3664, 0.6978], ["Zr", 0.965, 0.9554, 0.7207], ["O", 0.9469, 0.2653, 0.8805], ["O", 0.1578, 0.6239, 0.9817], ["O", 0.548, 0.3935, 0.7965], ["O", 0.6819, 0.6034, 0.6476], ["O", 0.4631, 0.2133, 0.9521], ["Mg", 0.1515, 0.1981, 0.5537], ["O", 0.9463, 0.9167, 0.4885], ["O", 0.8509, 0.6681, 0.814], ["O", 0.8368, 0.8613, 0.9722], ["O", 0.2598, 0.2192, 0.5999], ["Mg", 0.2771, 0.9134, 0.7102], ["O", 0.664, 0.046, 0.6496], ["O", 0.182, 0.6688, 0.7913], ["Mg", 0.5706, 0.9208, 0.5646], ["O", 0.388, 0.8413, 0.8153], ["O", 0.1156, 0.643, 0.8774], ["Zr", 0.426, 0.1845, 0.5989], ["O", 0.8609, 0.816, 0.8857], ["O", 0.2091, 0.3074, 0.5093], ["Zr", 0.863, 0.418, 0.905], ["Mg", 0.0158, 0.6834, 0.698], ["Zr", 0.7494, 0.4861, 0.6908], ["O", 0.8777, 0.7221, 0.5709], ["O", 0.629, 0.1105, 0.9859], ["O", 0.5777, 0.5636, 0.5681], ["O", 0.4626, 0.9413, 0.7022], ["O", 0.6297, 0.7824, 0.721], ["O", 0.0356, 0.876, 0.8198], ["Mg", 0.5724, 0.6824, 0.524], ["Mg", 0.9074, 0.3375, 0.5206], ["O", 0.5813, 0.4218, 0.7101], ["Mg", 0.6066, 0.5033, 0.9001], ["Mg", 0.3672, 0.8568, 0.6196], ["O", 0.9009, 0.787, 0.7289], ["Zr", 0.4578, 0.7065, 0.8541], ["O", 0.2196, 0.2579, 0.9053], ["Mg", 0.825, 0.6916, 0.6289], ["O", 0.4126, 0.8485, 0.9828], ["Mg", 0.915, 0.2284, 0.7418], ["O", 0.2942, 0.0295, 0.7646], ["O", 0.4344, 0.0138, 0.5852], ["O", 0.7237, 0.4049, 0.8632], ["Mg", 0.6533, 0.3003, 0.521], ["Mg", 0.2642, 0.6166, 0.7402], ["O", 0.2331, 0.9114, 0.6538], ["Mg", 0.5543, 0.5354, 0.7608], ["O", 0.837, 0.1735, 0.6358], ["O", 0.8751, 0.5882, 0.9166], ["O", 0.3525, 0.6773, 0.6193], ["O", 0.603, 0.1686, 0.7254], ["O", 0.9677, 0.949, 0.5813], ["O", 0.7147, 0.7856, 0.5046], ["O", 0.5092, 0.2843, 0.5606], ["O", 0.9865, 0.9667, 0.6601], ["O", 0.6482, 0.1689, 0.8881], ["O", 0.486, 0.3855, 0.8881], ["O", 0.0664, 0.7917, 0.9463], ["Mg", 0.0101, 0.6115, 0.5881], ["O", 0.7345, 0.8805, 0.79], ["O", 0.2528, 0.9897, 0.9489], ["Zr", 0.0993, 0.8746, 0.6177], ["O", 0.4493, 0.0017, 0.8824], ["O", 0.7262, 0.5474, 0.7553], ["O", 0.7105, 0.4558, 0.9462], ["O", 0.304, 0.4564, 0.9587], ["O", 0.2307, 0.9727, 0.8454], ["O", 0.552, 0.6904, 0.7912], ["O", 0.1493, 0.4805, 0.5946], ["O", 0.3116, 0.4222, 0.6567], ["O", 0.501, 0.9815, 0.5036], ["O", 0.0313, 0.3396, 0.6555], ["Mg", 0.3785, 0.4318, 0.8019], ["Mg", 0.1796, 0.3431, 0.6277], ["Zr", 0.9489, 0.6604, 0.8684], ["O", 0.123, 0.8727, 0.7378], ["Zr", 0.3396, 0.9313, 0.5281], ["Zr", 0.5585, 0.0761, 0.9246], ["O", 0.7776, 0.354, 0.5606], ["O", 0.7395, 0.9556, 0.5694], ["O", 0.1533, 0.5821, 0.697], ["O", 0.8821, 0.3221, 0.7935], ["Mg", 0.3071, 0.9185, 0.9003], ["O", 0.2386, 0.8639, 0.5748], ["Mg", 0.8161, 0.481, 0.8087], ["O", 0.1308, 0.1833, 0.8166], ["O", 0.7856, 0.3109, 0.7136], ["O", 0.9497, 0.483, 0.8508], ["Zr", 0.9025, 0.3326, 0.6129]]}, "definitions": "The barrier for holes is the channel's valence edge less the insulator's, and that for electrons is the insulator's conduction edge less the channel's. By our own rule, the glass's valence edge passes over one filled level for every 20 anions, which in oxides usually puts it 0.2 to 0.7 eV under the highest, and with nitrogen can put it further. Its conduction edge passes over up to as many empty levels that are spread over fewer than ten atoms.", "notes_on_the_results": {"caveats": ["The channel has next to no gap in this calculation, and any that the real one has would lower the barrier for electrons."]}, "run_times": ["r²SCAN and HSE06 on the channel's crystal in our DFT code (8 atoms): 55 s on 16 vCPUs (Intel Xeon).", "melt, quench and vibrations of the glass with PET-MAD, 6 runs (113 atoms): 1,947 to 2,046 s each on 4 vCPUs (AMD EPYC).", "r²SCAN relaxation of the glass in our DFT code, 6 runs (113 atoms): 136 to 338 s each on 16 vCPUs (AMD EPYC, Intel Xeon).", "levels of the glass in our DFT code, once with HSE06 and twice with dielectric-dependent PBE0, 6 runs (113 atoms): 216 to 600 s each on 16 vCPUs (AMD EPYC, Intel Xeon).", "melt and quench of the insulator on the channel with PET-MAD, 10 runs (248 atoms): 419 to 1,731 s each on 16 vCPUs (AMD EPYC, Intel Xeon).", "r²SCAN relaxation of the stack in our DFT code, 10 runs (248 atoms): 406 to 639 s each on 16 vCPUs (Intel Xeon)."]}